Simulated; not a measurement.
{"formula": "LuPO4", "space_group": "I4_1/amd", "property": "the elastic constants, and the bulk, shear and Young's moduli", "method": {"name": "small strains, starting from the crystal as relaxed in vdW-DF3-opt2", "program": "VASP 6.6.1", "run_in": "vdW-DF3-opt2", "as_run": ["VASP strained the relaxed crystal, in vdW-DF3-opt2."], "in_general": "The cell is strained slightly along each independent direction, its atoms are relaxed, and the elastic constants are read from the stresses, in the ground state's own method and magnetic order. The moduli are Hill's means for a dense polycrystal at 0 K. They say how a perfect crystal gives at first, and nothing of when it yields or breaks. Our DFT code, VASP or ABINIT gives the forces and stresses, and our own scripts fit the constants to them. Outside our DFT code they also relax the atoms, and they correct VASP's stress for its cutoff."}, "notes": ["VASP strained the relaxed crystal, in vdW-DF3-opt2."], "caution": "Some of these results are doubtful; see the notes after them.", "structure": {"origin_choice": 2, "cell": {"a": 6.808, "c": 5.981}, "sites": [["Lu", "4a", 0, 0.75, 0.125], ["P", "4b", 0, 0.25, 0.375], ["O", "16h", 0, 0.0728, 0.2121]], "relaxed_in": "vdW-DF3-opt2", "starting_structure": "a measured one from the Crystallography Open Database"}, "values": {"bulk_modulus_in_GPa": 157, "shear_modulus_in_GPa": 72, "Young's_modulus_in_GPa": 188}, "notes_on_the_results": {"notes": ["Elastic constants in GPa (atoms relaxed under strains of about 1%, x along a and y in the plane of a and b): C₁₁ = 297, C₁₂ = 31.8, C₁₃ = 103, C₃₃ = 377, C₄₄ = 82.1, C₆₆ = 22.6.", "A polycrystal, by Hill's mean: bulk modulus 157 GPa, shear modulus 72.4 GPa, Young's modulus 188 GPa, Poisson's ratio 0.30. The crystal is so anisotropic that the mean is only a rough guide, since Reuss's and Voigt's bounds put the shear modulus between 58.4 and 86.3 GPa."]}, "run_times": {"this_calculation": ["The learned potential PET-OMat, finite-difference Hessian to precondition DFT's relaxation, 4 runs (12 atoms): 9 to 11 s each on 4 vCPUs (Intel Xeon), summing to 39 s.", "VASP, vdW-DF3-opt2 relaxation in a fixed cell for the elastic constants, 4 runs (12 atoms, 5×5×5 k-mesh): from 2.8 min (2 steps) to 7.7 min (3 steps) on 16 vCPUs, summing to 21 min.", "Together these used 5.7 vCPU-hours."]}}